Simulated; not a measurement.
{"formula": "Ba3CrPu2O9", "space_group": "P3m1", "property": "magnetic ordering temperature, exchange couplings and magnons", "method": {"name": "r²SCAN+U (U = 1 eV on Cr and 1 eV on Pu) fit to collinear orders' energies, with a classical Monte Carlo", "program": "The DFT code and UppASD 6.0.2", "known_error": "On oxides and fluorides with a U it was mostly too low, and came within a quarter of the measured ordering temperature for 7 of 9 in our first test but only 1 of 11 in a second, where it gave 0.1 to 2 times the measured one, and it was far too high for a ferromagnetic iodide."}, "notes": ["These values belong to the calculated collinear order, which may well not be the real one, and another order would have others.", "The couplings are from the energies of collinear orders, with the relaxed crystal held. 23 runs were made, in cells of up to 30 atoms. The k-meshes have 24 to 48 points.", "The Curie–Weiss temperature is much rougher than an ordering temperature, and can have the wrong sign where couplings compete.", "With a U the couplings and magnons may still be too strong. Classical spins order too low, which can hide that in the temperature.", "An element's sites are numbered as they come in the structure.", "The remaining notes are on the crystal's structure and ground state.", "In our tests on oxides, the gap in r²SCAN with a U missed measured ones by 0.5 eV on average, and was about as often too wide as too narrow.", "r²SCAN+U can choose the wrong magnetic order, or give one to a crystal that really has none.", "With a U, an order of the d orbitals can distort a crystal far more than it really does."], "caution": "The crystal's structure or ground state is in some doubt; see the notes after the results.", "structure": {"cell": {"a": 5.97, "c": 7.381}, "sites": [["Ba", "1a", 0, 0, 0], ["Ba", "1b", "1/3", "2/3", 0.3422], ["Ba", "1c", "2/3", "1/3", 0.6571], ["Cr", "1a", 0, 0, 0.4978], ["Pu", "1b", "1/3", "2/3", 0.8178], ["Pu", "1c", "2/3", "1/3", 0.1817], ["O", "3d", 0.1621, 0.8379, 0.6584], ["O", "3d", 0.4978, 0.5022, 0.9922], ["O", "3d", 0.842, 0.158, 0.3432]], "relaxed_in": "r²SCAN+U (U = 1 eV on Cr and 1 eV on Pu)", "starting_structure": "a calculated one from the Alexandria database"}, "values": {"curie_temperature_K": null}, "ground_state": {"method": "r²SCAN+U", "program": "dft", "energy_above_hull_meV_per_atom": 25, "magnetic_order": "ferrimagnetic", "kind_of_order_is_decided_in_this_method": false}, "notes_on_the_results": {"notes": ["Because of the f moments of Pu, none of the figures below is given as a value.", "They are fitted to E = −Σ J e·e over pairs of unit vectors, so a positive J favours parallel spins. There are 16 couplings, out to 8.3 Å, which take in those of longer bonds. Of the couplings, 9 are too small to tell from none, and taken as none. The fit misses the energies by 0.55 meV per spin, where those energies span 19 meV per spin. With only 7 of the couplings it misses by 0.71, so the others may be standing in for something else, and the results are rough. The spins are Cr 3.0, Pu1 3.0 and Pu2 4.0 μB, by the orders' net moments. Spin–orbit coupling is left out, and the functional describes the f moments of Pu badly, so what follows may be far from the truth.", "The chief couplings in meV, each with the first atom's number of such neighbours and how their spins lie: Cr–Pu2 −2.72 (3 at 4.16 Å, opposed), +0.39 (3 at 6.11 Å, opposed); Cr–Pu1 −6.33 (3 at 4.18 Å, opposed), −0.50 (3 at 6.09 Å, opposed); Pu1–Pu2 +0.57 (3 at 4.37 Å, parallel); Cr–Cr −0.68 (6 at 5.97 Å, parallel); Pu2–Pu2 −0.61 (6 at 5.97 Å, parallel).", "All of one atom's couplings add up to: Cr +23.4, Pu1 +22.2, Pu2 +5.05 meV. In such a sum each counts as positive where it favours this order. In the model, parallel spins lie 18 meV per spin above this order, with the structure held.", "In the model this order is stable against every small turn, so no spiral, canting or other order lies lower.", "In a classical Monte Carlo (UppASD) it orders at 44 K, against 78 K in mean field. The Curie–Weiss temperature is −67 K for these classical spins. In a ferrimagnet the Curie–Weiss temperature describes only the susceptibility far above the transition, and says little about the transition itself.", "Magnons, by UppASD's linear spin-wave theory without anisotropy: their band is 15 meV wide, and the stiffness D of ħω = Dq² is 48 meV Å², the geometric mean of three principal values that run from 42 to 52. That is an exchange stiffness A of 0.34 pJ/m.", "With the same couplings, quantum spins that all had one S would have mean-field and Curie–Weiss temperatures (S + 1)/S times as large as these classical ones. But the model's moments differ in size, and if the real spins do too, no such factor holds.", "The remaining notes are on the crystal's structure and ground state.", "The crystal's structure is within 0.1 Å of space group P-3m1.", "The crystal's relaxation began in space group P-3m1 with 15 atoms in the primitive cell, and didn't keep that symmetry.", "The ground state's moments on plutonium are the spins alone, without the orbital moments that spin–orbit coupling brings. The real moments on plutonium, and their order, may be quite different, or they may vanish.", "The magnetic order is undecided, since the lowest states are too close to rank with confidence.", "The gap depends on the order: in r²SCAN+U and on the same k-points, another state, with opposed spins and no net moment, has a gap that is 0.05 eV narrower."]}, "run_times": {"this_property": ["r²SCAN+U single point, 4 runs (15 atoms, 48 k-points, spin-polarised): 88 s to 2.0 min each on 4 vCPUs (Intel Xeon), summing to 6.9 min.", "r²SCAN+U single point, 19 runs (30 atoms, spin-polarised): from 35 s (32 k-points) to 5.2 min (24 k-points) on 16 vCPUs, summing to 51 min.", "UppASD, classical Heisenberg Monte Carlo temperature scan with the model's ground state and spin waves (3 spins and 21 couplings per cell, supercells of some thousands of spins): 23 s on 16 vCPUs (AMD EPYC).", "Together these used 14 vCPU-hours."]}}